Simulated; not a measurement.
{"subject": "GaN with Sn on 1.39% of the Ga sites (6.1×10²⁰ cm⁻³)", "series": ["Dopants on 1.39% of the Ga sites of GaN (6.1×10²⁰ cm⁻³)", "Sn on Ga in GaN"], "host": {"name": "GaN", "space_group": "P6_3mc", "conventional_vectors_ang": {"a": [1.592, 2.757, 0.0], "b": [1.592, -2.757, 0.0], "c": [0.0, 0.0, -5.184]}, "about": "Its lattice was relaxed beforehand in our DFT code, with r²SCAN.", "conduction_edge_at": "Γ", "valence_edge_at": "Γ"}, "cell": {"about": "One neutral dopant in a periodic cell with the undoped lattice, so the dopants form an ordered array, all of them substitutional, with no pairs, clusters or compensating defects. It doesn't show whether so much can be dissolved, or how much of it would be active in a real sample. In particular, one neutral dopant can't form a negative DX centre by taking another's electron.", "formula": "Ga71N72Sn", "nearest_dopants_apart_ang": 11.0, "vectors_ang": [[0.0, 11.029, 0.0], [-9.552, 5.515, 0.0], [0.0, 0.0, 15.553]]}, "structure": {"method": "r²SCAN in VASP 6.6.1 (our patched build), on a k-mesh of 3×3×3, through Γ, with our own optimiser. PBEsol first relaxed 6 starts with no symmetry in a cell of 72 atoms: the dopant on its site, with its neighbours moved out or in, with a bond broken in either of two ways, and shaken. r²SCAN then relaxed the lowest few there, each with the symmetry that it nearly had, and the best once more with no symmetry and a bond stretched. The lowest, and up to three others that might be lower at this concentration, were then relaxed in this cell. A form with less symmetry is taken only if it's lower by about 0.03 eV. In r²SCAN, a dopant whose valence differs from the replaced atom's began with a moment, and unless one is given lost it, or was lower without it. A hybrid's own relaxation, which wasn't run, might trap a carrier that this leaves free.", "site": "Ga site, beside 4 N", "point_group": "3m", "keeps_the_site's_symmetry": true, "dopant's_move_ang": 0.01, "bonds_ang": ["N 2.052", "N 2.052", "N 2.052", "N 2.063"], "the_replaced_atom's_bonds_ang": ["N 1.946", "N 1.946", "N 1.946", "N 1.954"], "atoms_near_the_dopant_ang": ["Sn 0.000 0.000 0.000", "N 0.000 1.939 -0.671", "N -1.679 -0.969 -0.671", "N 1.679 -0.969 -0.671", "N 0.000 0.000 2.063", "N 0.000 0.000 -3.205", "Ga 0.000 1.866 -2.639", "Ga -1.617 -0.933 -2.639", "Ga 1.616 -0.933 -2.639", "Ga -1.621 2.798 0.014", "Ga 3.233 0.005 0.014", "Ga 1.621 2.798 0.014", "Ga -1.612 -2.802 0.014", "Ga -3.233 0.005 0.014", "Ga 1.612 -2.803 0.014", "Ga 0.000 1.875 2.643", "Ga -1.624 -0.938 2.643", "Ga 1.624 -0.937 2.643", "N 3.180 1.836 -0.634", "N 0.000 -3.672 -0.634", "N -3.180 1.836 -0.634", "N -1.591 2.759 1.963", "N 3.185 -0.001 1.963", "N 1.591 2.759 1.963", "N -1.594 -2.757 1.963", "N -3.185 -0.001 1.963", "N 1.593 -2.757 1.963"]}, "lattice_strain": {"method": "r²SCAN in VASP 6.6.1 (our patched build): the doped cell's stress, less the undoped cell's and corrected for the plane waves' cutoff and the forces left on its atoms, over the host's stiffness. This is the strain that would free the cell, to first order, averaged over the dopant's orientations. It includes the free carriers' own effect. The bands below are at the undoped lattice, and the gap's further change is the undoped host's under this strain, in r²SCAN.", "known_error": "Against measured lattices, for 17 dopants in Si, Ge, diamond, GaAs, GaSb and two oxides, the median error in the strain over the dopants' density was 0.25 Å³, or 9%, with every sign right, which passed our check. In those oxides, Nb's in SrTiO₃ was 1% too large, and Sn's in In₂O₃ 37% too small. It has no layered host.", "mean_linear_strain_percent": 0.236, "by_axis_percent": {"across c": 0.211, "along c": 0.285}, "linear_strain_over_the_dopants'_density_ang3": 3.86, "gap's_further_change_eV": -0.052}, "bands": {"method": "Each method is a self-consistent run in VASP 6.6.1 (our patched build) on the structure above, with a Gaussian smearing of 0.08 eV and no spin–orbit coupling. Our own script unfolds its orbitals by projecting them on the host's Bloch states. A doped cell's band edge is where most of the weight of the host's edge state has gone, so the dopant's own states may lie in the gap beyond it. Where the dopant splits degenerate states, an edge or valley is the mean of those that fold onto one k-point of the cell. Changes are from the same cell with no dopant, and an edge's own shift is against the mean potential at the cores of the host's atoms beyond the dopant's neighbours. A share on an atom is that of the weight within all the atoms' spheres. Carriers count as free where over half of their orbital (or 35%, if that gives a whole number of them) lies on the host's few states nearest the edge, or nearly all on its nearest dozen, and the edge itself holds some. Two filled orbitals that share one such state evenly count as one. The plane waves reach 430 eV, with the PAW files Ga_d_GW, N_GW and Sn_d. The undoped host's Fermi surface for that many carriers comes from fine k-meshes of its primitive cell, in the same method, at 0 K, and gives the rigid bands' values. The unfolded band's shift and slope at one pair of k-points then give the values with the dopant, and those with the same carriers in a uniform background in its place. Those points lie away from the array's Bragg planes, on HSE06's surface for the nearest of 0.5, 1, 2 or 3 carriers in the cell. An ordered array also slows an orbital just by mixing in the host's states that it folds nearby, as a random alloy wouldn't. So the slope is divided by that which the same mixture of up to 14 of the nearest would have in the rigid bands. The Fermi level and the edges keep the array's repulsion between those states, except among nearly level ones, whose mean is taken. The optical mass is ne²/ε₀ωp², with ωp unscreened, so a measured plasma edge lies lower by about √ε∞. It has no enhancement by phonons. None of these functionals has the carriers' dynamical screening, which narrows a real doped crystal's gap, and only the hybrid has part of their exchange. The absorption edge is the lowest vertical transition that the carriers don't block, whether or not it's allowed, with no excitons or band tails. The band that holds no carriers is taken to shift as its edge does. The array folds host states near the conduction edge onto each other, and the dopant's self-consistent potential mixes them. The scattering potential is the root-mean-square matrix element between those that first become nearly level, about 0.65 eV from the edge and 0.40 Å⁻¹ apart, times the cell's volume. Where a second band is nearly level at the same wavevector, the mean includes the element with it too, which may be zero by symmetry. In the Born approximation the rate of scattering between them goes as its square. It isn't a mobility, and says nothing of scattering between other states. It's left out where the dopant mixes them strongly with further levels.", "known_error": "The masses missed our check against measured plasma energies: for 10 pairs of host and dopant, HSE06's median error was 32%, and the meta-GGAs' 19 to 34%. In HSE06, Mo in In₂O₃ got no mass, and counts as a miss. P in Ge was within 1%, Sn in In₂O₃ about 10% too light, C in GaAs 45% too heavy, and Nb in SrTiO₃ 65% too light. Two labs' masses for Al in ZnO themselves differ by a factor of 1.8. The rise of the absorption edge, or of the Fermi level over the valence edge, missed our check: for 10 donors in oxides and GaN, HSE06's was always above the measured one, by a median of 0.24 eV, or 82%, and the meta-GGAs' by 0.23 to 0.29 eV. It had the right order in 39 of the 41 pairs of one lab's samples that differ by over 0.05 eV. The gap's narrowing by carriers missed our check: for Si in β-Ga₂O₃ and Zn in GaAs, HSE06 gave only about 12% of that inferred from measurements, and the meta-GGAs about 5%. In our tests on F in ZnO and Al in Si, a cutoff of 620 eV with finer grids moved the meta-GGAs' change of gap, Fermi level and mass by at most 1%. For Al in 54 atoms of Si, a finer k-mesh moved HSE06's by 3%, 1% and under 1%. The array's shape matters. For 147 dopants in two shapes of cell, scaled to one concentration, r²SCAN's change of gap differed by a median of 0.012 eV (28% of it), and for one in ten by over 0.04 eV, or more than its own size. Between two shapes of cell, for 120 donors and acceptors in r²SCAN, the dopant's effect on the Fermi level differed by a median of 0.006 eV (2% of its depth), and for one in ten by over 0.04 eV (9%). Its effect on the mass differed by under 4% of the mass for nine in ten.", "r²SCAN, a meta-GGA": {"k_mesh": "3×3×3, through Γ", "spin": "It was run without spin.", "outcome": "Each dopant gives 1 free electron to the host's conduction band, or 6.1×10²⁰ cm⁻³.", "undoped_gap_eV": 2.326, "gap_change_eV": -0.071, "conduction_edge": {"shift_eV": -0.098, "weight_kept_percent": 98, "on_the_dopant_percent": 2.1}, "valence_edge": {"shift_eV": -0.027, "weight_kept_percent": 99, "on_the_dopant_percent": 0.1}, "free_electrons": {"with_the_dopant": {"fermi_level_above_the_conduction_edge_eV": 0.927, "fermi_level_above_the_valence_edge_eV": 3.182, "absorption_edge's_rise_eV": 0.973, "optical_mass_in_electron_masses": 0.389, "unscreened_plasma_energy_eV": 1.47}, "undoped_in_a_uniform_background": {"gap_change_eV": -0.012, "fermi_level_above_the_conduction_edge_eV": 0.97, "absorption_edge's_rise_eV": 1.076, "optical_mass_in_electron_masses": 0.369, "unscreened_plasma_energy_eV": 1.51}, "undoped_with_rigid_bands": {"fermi_level_above_the_conduction_edge_eV": 0.968, "absorption_edge's_rise_eV": 1.086, "optical_mass_in_electron_masses": 0.37, "optical_mass_by_axis": {"across c": 0.385, "along c": 0.343}, "unscreened_plasma_energy_eV": 1.51, "states_at_the_fermi_level_per_eV_cm3": 1.3e+21}, "rigid_bands'_change_with_spin_orbit_coupling": {"fermi_level's_depth_eV": 0.0, "optical_mass_percent": 0}}, "band_at_the_fermi_surface": {"slope_over_the_undoped_band's": 0.95, "with_only_the_seven_nearest_put_down_to_the_array": 0.93, "with_the_array's_own_slowing": 0.89, "weight_kept_percent": 87, "on_the_dopant_percent": 4.5, "mostly_in_its_shell": "s", "on_the_replaced_atom_when_undoped_percent": 0.5}, "scattering_potential_for_electrons_eV_ang3": 170.0}, "TASK, a meta-GGA made for band gaps": {"k_mesh": "3×3×3, through Γ", "spin": "It was run without spin.", "outcome": "Each dopant gives 1 free electron to the host's conduction band, or 6.1×10²⁰ cm⁻³.", "undoped_gap_eV": 2.982, "gap_change_eV": -0.099, "conduction_edge": {"shift_eV": -0.125, "weight_kept_percent": 97, "on_the_dopant_percent": 2.5}, "valence_edge": {"shift_eV": -0.026, "weight_kept_percent": 99, "on_the_dopant_percent": 0.1}, "free_electrons": {"with_the_dopant": {"fermi_level_above_the_conduction_edge_eV": 0.883, "fermi_level_above_the_valence_edge_eV": 3.767, "absorption_edge's_rise_eV": 0.905, "optical_mass_in_electron_masses": 0.391, "unscreened_plasma_energy_eV": 1.47}, "undoped_in_a_uniform_background": {"gap_change_eV": -0.024, "fermi_level_above_the_conduction_edge_eV": 0.947, "absorption_edge's_rise_eV": 1.043, "optical_mass_in_electron_masses": 0.361, "unscreened_plasma_energy_eV": 1.53}, "undoped_with_rigid_bands": {"fermi_level_above_the_conduction_edge_eV": 0.943, "absorption_edge's_rise_eV": 1.064, "optical_mass_in_electron_masses": 0.362, "optical_mass_by_axis": {"across c": 0.379, "along c": 0.333}, "unscreened_plasma_energy_eV": 1.52, "states_at_the_fermi_level_per_eV_cm3": 1.3e+21}}, "band_at_the_fermi_surface": {"slope_over_the_undoped_band's": 0.93, "with_only_the_seven_nearest_put_down_to_the_array": 0.9, "with_the_array's_own_slowing": 0.83, "weight_kept_percent": 82, "on_the_dopant_percent": 6.1, "mostly_in_its_shell": "s", "on_the_replaced_atom_when_undoped_percent": 0.5}, "scattering_potential_for_electrons_eV_ang3": 210.0}, "LAK, a meta-GGA made for gaps and bonding": {"k_mesh": "3×3×3, through Γ", "spin": "It was run without spin.", "outcome": "Each dopant gives 1 free electron to the host's conduction band, or 6.1×10²⁰ cm⁻³.", "undoped_gap_eV": 2.699, "gap_change_eV": -0.074, "conduction_edge": {"shift_eV": -0.101, "weight_kept_percent": 97, "on_the_dopant_percent": 2.4}, "valence_edge": {"shift_eV": -0.027, "weight_kept_percent": 99, "on_the_dopant_percent": 0.1}, "free_electrons": {"with_the_dopant": {"fermi_level_above_the_conduction_edge_eV": 0.886, "fermi_level_above_the_valence_edge_eV": 3.511, "absorption_edge's_rise_eV": 0.928, "optical_mass_in_electron_masses": 0.392, "unscreened_plasma_energy_eV": 1.46}, "undoped_in_a_uniform_background": {"gap_change_eV": -0.01, "fermi_level_above_the_conduction_edge_eV": 0.931, "absorption_edge's_rise_eV": 1.037, "optical_mass_in_electron_masses": 0.372, "unscreened_plasma_energy_eV": 1.5}, "undoped_with_rigid_bands": {"fermi_level_above_the_conduction_edge_eV": 0.929, "absorption_edge's_rise_eV": 1.046, "optical_mass_in_electron_masses": 0.373, "optical_mass_by_axis": {"across c": 0.387, "along c": 0.346}, "unscreened_plasma_energy_eV": 1.5, "states_at_the_fermi_level_per_eV_cm3": 1.3e+21}}, "band_at_the_fermi_surface": {"slope_over_the_undoped_band's": 0.95, "with_only_the_seven_nearest_put_down_to_the_array": 0.93, "with_the_array's_own_slowing": 0.88, "weight_kept_percent": 87, "on_the_dopant_percent": 5.1, "mostly_in_its_shell": "s", "on_the_replaced_atom_when_undoped_percent": 0.5}, "scattering_potential_for_electrons_eV_ang3": 190.0}, "no_result": {"HSE06": "It wasn't run in this cell."}, "agreement": "The methods agree on the number of free carriers. At the undoped lattice the gap narrows in r²SCAN, TASK and LAK. Against the rigid bands', the optical mass changes by no more than 8% in r²SCAN, TASK and LAK."}, "run_times": ["PBEsol relaxation of a doped cell in VASP, 6 runs (72 atoms): 179 to 361 s each on 8 vCPUs (AMD EPYC, Intel Xeon).", "r²SCAN relaxation of a doped cell in VASP, 4 runs (72 to 144 atoms): 1,122 to 6,469 s each on 32 vCPUs (AMD EPYC, Intel Xeon).", "r²SCAN bands of the doped cell in VASP (144 atoms): 2,706 s on 32 vCPUs (AMD EPYC).", "r²SCAN bands of the undoped cell in VASP (144 atoms): 2,691 s on 32 vCPUs (AMD EPYC).", "r²SCAN bands of the undoped cell with carriers in a uniform background in VASP (144 atoms): 1,596 s on 32 vCPUs (Intel Xeon).", "TASK bands of the doped cell in VASP (144 atoms): 3,347 s on 32 vCPUs (AMD EPYC).", "TASK bands of the undoped cell in VASP (144 atoms): 1,520 s on 32 vCPUs (AMD EPYC).", "TASK bands of the undoped cell with carriers in a uniform background in VASP (144 atoms): 2,901 s on 32 vCPUs (AMD EPYC).", "LAK bands of the doped cell in VASP (144 atoms): 2,435 s on 32 vCPUs (AMD EPYC).", "LAK bands of the undoped cell in VASP (144 atoms): 2,446 s on 32 vCPUs (AMD EPYC).", "LAK bands of the undoped cell with carriers in a uniform background in VASP (144 atoms): 2,243 s on 32 vCPUs (AMD EPYC).", "r²SCAN stress of the doped cell in VASP (144 atoms): 16,849 s on 32 vCPUs (AMD EPYC).", "r²SCAN stress of the undoped cell in VASP (144 atoms): 1,853 s on 32 vCPUs (AMD EPYC)."]}